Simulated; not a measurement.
{"material": "amorphous Al₂O₃", "defect": "Cd in place of Al", "method": "These results are calculated by density functional theory, in the hybrid HSE06 unless a key names another functional. The film is modelled by 6 periodic cells, with no surface, which were chosen from 8 for a low energy and a wide gap. First the learned potential PET-MAD-S 1.6 quenched them from the melt at about 60 K/ps, with springs to keep hot anions from pairing. r²SCAN then aged each by keeping whichever of over 100 local disturbances lowered it, and r²SCAN+rVV10 relaxed it to zero stress. Plain r²SCAN then relaxed its atoms once more. Each site is a random Al atom of a cell. The film only relaxes about the defect, and isn't melted or annealed with it, so an impurity that was there during growth may be bonded otherwise. Our plane-wave PAW DFT code relaxed each charge at fixed volume and spin, first in r²SCAN (500 eV) from distorted starts and from the neighbouring charges' structures, and then in HSE06 (450 eV) from the best of those, at the k-point (¼, ¼, ¼), with Γ too for the band edges. Spin–orbit coupling and zero-point motion are left out. Charged cells have Kumagai and Oba's correction, and vertical levels that of Gake et al., both in our own code, with the film's dielectric constants from perturbation theory in r²SCAN, at Γ in one to three of its cells.", "known_error": "In our tests, mostly on vacancies, H and main-group guests in oxides and nitrides, a site's thermodynamic level in HSE06 moved by 0.05 eV in VASP at the same structures (root mean square), by 0.2 in a cell four times as large, and by 0.2 with 60% more starts, which moved a mean of six sites by 0.1. Most hardly moved, and a few by 1 eV or more. Those starts moved HSE06's vertical levels by 0.4 eV, and formation energies in both HSE06 and r²SCAN by 0.2, apart from two sites in Si₃N₄. Where we compared them, HSE06's gaps of such cells lay from about 1.5 eV under measured ones (SiO₂ and AlN) to about 1 over (Nb₂O₅), so whether a level near an edge is in a real film's gap isn't settled.", "check_against_measurements": "In HSE06, eleven vertical levels in amorphous oxides were 0.9 eV from measured absorption, photoemission and detrapping energies (root mean square), which misses our bar of 0.6, though an absorption also has the attraction that these leave out. The error in a change was 1.2 eV, against 2.1 for predicting none. HSE06's thermodynamic levels in two silicate glasses failed against redox potentials in melts: under 80% of pairs were in order, and changes were worse than predicting none. A melt compensates each charge and these cells don't, and the errors follow the defect's charge, by about 1 eV for each unit.", "definitions": "A level is the Fermi level at which two relaxed charges are equal in energy, whatever barrier lies between them. A vertical level keeps the atoms of its first charge, and has no attraction between electron and hole. Each method's edges are its own highest filled and lowest empty levels of the same cell with nothing added. They can be tail states, and they and the film's own traps can lie on the miscoordinated atoms that a fast quench leaves. U is the level at which a charge gains an electron less that at which it loses one. It is given only at sites where every carrier is on or beside the defect, and the spin on the Cd changes in both steps with no bond between anions made or broken, so its mean needn't be the difference of the mean levels. A carrier counts as spread if under about half of it lies in a sphere of 15 atoms' volume. So small a cell can't hold a shallow, hydrogen-like state. A state with no unpaired electron is spin-restricted. Each method has its own state of each charge, which is the lowest that it found, except that one with a spread carrier has to be 0.7 eV lower to count, and one with a carrier trapped elsewhere 0.5 eV. Charges that weren't tried can be lower, as the film itself can trap further carriers. A bond is any contact within 0.45 Å of the covalent radii's sum that no third atom bridges at over 80°. Formation energies have the Fermi level at the method's own valence edge, and exchange atoms with hcp Cd and fcc Al. They leave out what the glass itself gained, where undoing the defect shows a gain. If the Cd held all the change, its formal valence would be the charge plus 3.", "charges_tried": ["0", "−1"], "sites": 6, "levels": [{"charges": "0/−1", "above_valence_edge_in_hse06_ev": {"mean": 1.18, "standard_deviation": 0.41, "sites": 6}, "below_conduction_edge_in_hse06_ev": {"mean": 4.29, "standard_deviation": 0.32, "sites": 6}, "above_valence_edge_by_site_in_hse06_ev": [1.35, 1.39, 1.65, 1.19, 0.45, 1.03], "above_valence_edge_where_all_carriers_are_on_or_beside_the_defect_in_hse06_ev": {"mean": 1.05, "standard_deviation": 0.43, "sites": 4}, "above_valence_edge_in_r2scan_ev": {"mean": 0.49, "standard_deviation": 0.42, "sites": 6}, "notes_on_hse06": ["At 4 of the 6 sites the spin changes on the atoms beside the Cd, and hardly on the Cd itself.", "At 2 of the 6 sites a carrier lies mainly on the film's atoms beyond the defect's first neighbours at charge 0, in a trap that the film has anyway or that the defect made."]}], "vertical_levels": [{"from_charge": "0", "to_charge": "−1", "above_valence_edge_in_hse06_ev": {"mean": 2.6, "standard_deviation": 0.38, "sites": 4}, "below_conduction_edge_in_hse06_ev": {"mean": 2.86, "standard_deviation": 0.44, "sites": 4}, "above_valence_edge_by_site_in_hse06_ev": [2.3, 3.0, null, null, 2.24, 2.84], "notes_on_hse06": ["At 2 of the 6 sites there is no value, as a carrier lay away from the defect, the orbital nearest the gap wasn't the defect's, the changed state wasn't found on it, or a calculation failed. The mean leaves such sites out."]}, {"from_charge": "−1", "to_charge": "0", "above_valence_edge_in_hse06_ev": {"mean": 0.32, "standard_deviation": 0.25, "sites": 2}, "below_conduction_edge_in_hse06_ev": {"mean": 5.29, "standard_deviation": 0.16, "sites": 2}, "above_valence_edge_by_site_in_hse06_ev": [0.5, 0.15, null, null, null, null], "notes_on_hse06": ["At 4 of the 6 sites there is no value, as a carrier lay away from the defect, the orbital nearest the gap wasn't the defect's, the changed state wasn't found on it, or a calculation failed. The mean leaves such sites out."]}], "states_in_hse06": [{"charge": "0", "sites_by_where_its_carriers_lie": {"on or beside the defect": 4, "some trapped elsewhere in the film": 2}, "sites_where_it_is_the_lowest_of_the_charges_tried_somewhere_in_the_gap": 6, "sites_by_unpaired_electrons": {"1": 6}, "sites_by_element_with_most_spin": {"O": 6}, "the_guests_spin_and_bonds_are_of": "the 4 of these sites with no carrier elsewhere", "spin_on_the_added_Cd_where_the_state_has_unpaired_electrons": {"mean": 0.04, "standard_deviation": 0.06, "sites": 4}, "bonds_of_the_added_Cd": {"O": {"mean_number": 5.0, "mean_length_angstrom": 2.2}}, "formation_energy_in_r2scan_ev": {"mean": 7.24, "standard_deviation": 0.43, "sites": 6}}, {"charge": "−1", "sites_where_it_is_the_lowest_of_the_charges_tried_somewhere_in_the_gap": 6, "sites_by_unpaired_electrons": {"0": 6}, "bonds_of_the_added_Cd": {"O": {"mean_number": 4.8, "mean_length_angstrom": 2.22}}, "formation_energy_in_r2scan_ev": {"mean": 7.72, "standard_deviation": 0.72, "sites": 6}}], "film": {"cells": 6, "atoms_in_a_cell": {"Al": 44, "O": 66}, "atoms_of_all_its_cells_by_number_of_bonds_in_r2scan": {"Al": {"4": 123, "5": 122, "6": 19}, "O": {"2": 13, "3": 342, "4": 41}}, "density_in_r2scan_rvv10_g_per_cm3": 3.18, "static_dielectric_constant_in_r2scan": 7.95, "electronic_dielectric_constant_in_r2scan": 2.79, "gap_in_hse06_ev": 5.46, "gap_in_r2scan_ev": 4.36, "cells_found_to_trap_one_hole_stably_with_nothing_added_in_hse06": "6 of 6", "level_of_that_hole_above_valence_edge_in_hse06_ev": {"mean": 0.62, "standard_deviation": 0.25, "sites": 6}, "cells_found_to_trap_one_electron_stably_with_nothing_added_in_hse06": "0 of 6"}, "run_times": ["a batch of r²SCAN relaxations in our DFT code, 53 runs (110 atoms): 11 to 539 s each on 16 vCPUs (AMD EPYC).", "a batch of r²SCAN single points in our DFT code, 6 runs (110 atoms): 9 to 12 s each on 16 vCPUs (AMD EPYC).", "a batch of HSE06 relaxations in our DFT code, 24 runs (110 atoms): 45 to 1,382 s each on 16 vCPUs (AMD EPYC).", "a batch of HSE06 single points in our DFT code, 11 runs (110 atoms): 19 to 301 s each on 16 vCPUs (AMD EPYC)."]}